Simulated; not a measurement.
{"formula": "SrTb2Fe2O7", "space_group": "P4_2/mnm", "property": "band gap and magnetic moments under pressure", "method": {"name": "r²SCAN+U (U = 2.5 eV on Fe), from cells of slightly less and more volume with the shape and atoms relaxed, at 0 K", "program": "our DFT code", "known_error": "In our tests of r²SCAN on nine mostly stiff crystals without moments, the gap's dE/d ln V was on average 1.0 eV from the measured one and its dE/dP 7 meV per GPa, though a soft crystal's error per GPa can be many times that, and those tests say nothing of a magnet's slopes; none of those tests used our PAW files with 4f in the core."}, "notes": ["With 4f held in the core, the band edges are those of the other electrons, and the real crystal may have a 4f level between them.", "The remaining notes are on the crystal's structure and ground state.", "Tb is calculated as trivalent, with its 4f electrons held in the core, so their moment and levels are left out. Its PAW file is pslibrary's, regenerated with an added f projector that was set by agreement with VASP.", "Tb's filled 4f level can really lie above the anions' bands, and narrow the gap greatly.", "In our tests on oxides, the gap in r²SCAN with a U missed measured ones by 0.5 eV on average, and was about as often too wide as too narrow.", "r²SCAN+U can choose the wrong magnetic order, or give one to a crystal that really has none."], "caution": "Some of these results are doubtful; see the notes after them.", "structure": {"cell": {"a": 5.514, "c": 19.5}, "sites": [["Sr", "4f", 0.2396, 0.2396, 0], ["Tb", "8j", 0.2235, 0.2235, 0.183], ["Fe", "8j", 0.2411, 0.2411, 0.4006], ["O", "4e", 0, 0, 0.091], ["O", "4e", 0, 0, 0.3713], ["O", "4g", 0.2918, 0.7082, 0], ["O", "8h", 0, 0.5, 0.1105], ["O", "8j", 0.3118, 0.3118, 0.2899]], "relaxed_in": "r²SCAN+U (U = 2.5 eV on Fe)", "starting_structure": "a calculated one from the Materials Project"}, "values": {"gap_slope_with_pressure_meV_per_GPa": -1.1, "gap_slope_with_log_volume_eV": 0.19, "least_direct_gap_slope_with_log_volume_eV": 0.07, "log_moment_slope_with_log_volume": 0.1, "hydrostatic_bulk_modulus_GPa": 166}, "ground_state": {"method": "r²SCAN+U", "program": "our DFT code", "energy_above_hull_meV_per_atom": 0, "band_gap_eV": 2.85, "magnetic_order_without_4f_moments": "antiferromagnetic"}, "notes_on_the_results": {"notes": ["With 2% less and more volume (steps of 0.02 in ln V), and the shape and atoms relaxed, in the same magnetic order, the pressure changes by +3.46 and −3.16 GPa, which is a bulk modulus of 166 GPa. Each 1% of volume changes a by 0.34% and c by 0.33%.", "The r²SCAN+U gap changes by −7 meV when squeezed and by +1 meV when stretched, so dE/d ln V is 0.19 eV and dE/dP is −1.1 meV per GPa. The two sides differ, so that slope is rough.", "The least direct gap changes by −5 meV when squeezed and by −2 meV when stretched, so its dE/d ln V is 0.07 eV and its dE/dP is −0.4 meV per GPa. The two sides differ, so that slope is rough.", "The integral of the spin density's size, which is 0.74 μB per atom, changes by −0.22% when squeezed and by +0.20% when stretched, so d ln m/d ln V is 0.10.", "A slope of under 1 eV in the volume is within the method's error, so even its sign is unsure."]}, "run_times": {"this_property": ["Our DFT code, r²SCAN+U relaxation in a fixed cell, 6 runs (48 atoms, 64 k-points, spin-polarised): from 82 s (3 steps) to 5.2 min (5 steps) on 16 vCPUs, summing to 17 min.", "Our DFT code, r²SCAN+U single point with band energies, 3 runs (48 atoms, 64 k-points, bands at 25 k-points, spin-polarised): 41 to 79 s each on 16 vCPUs, summing to 3.1 min.", "Together these used 5.3 vCPU-hours."]}}